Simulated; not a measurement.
{"material": "A free film of θ (C2/m) Al2O3 with (001) faces, 6 layers of cations thick, at its crystal's own lattice, bare", "series": ["A free film of Al2O3, about 1.5 nm thick, at its crystal's own lattice, bare. What changes is the phase and its face.", "A free film of θ (C2/m) Al2O3 with (001) faces, at its crystal's own lattice, bare. What changes is the thickness.", "A free film of θ (C2/m) Al2O3 with (001) faces, 6 layers of cations thick, bare. What changes is the strain."], "method": "Plane-wave PAW DFT in VASP 6.6.1, with static nuclei and a 600 eV cutoff, on a neutral periodic film of Al12O18 with 14 Å of vacuum and a dipole correction. It was cut from the crystal's r²SCAN+rVV10 structure (indexed on a cell of 11.771, 2.904 and 5.610 Å at 90.0°, 104.0° and 90.0°), with a face of 2.904 × 6.062 Å at 76.1°. Energies are on a 4×2 k-mesh that is shifted off Γ. Levels are on a 4×2 one with Γ, which can miss a band's edge, and so are HSE06's energies, as differences from r²SCAN+rVV10's. One-shot HSE06 is HSE06's energy and levels on r²SCAN+rVV10's orbitals, without self-consistency. There is no vibrational energy, substrate or electrode. The learned potential PET-MAD, with an electrostatic term of ours, relaxed 212 arrangements of a face on 2 cuts of the crystal, with the inside held, and then 28 whole films. It also relaxed 17 starts made from the forms that like films take at another thickness or strain, in a smaller cell or in a like compound. With steps from PET-MAD, r²SCAN+rVV10 relaxed 6 structures, and this is the lowest that keeps the phase. The others ended +0.74, +0.89, +1.56, +1.63 and +1.67 eV from it. No larger cell was searched, and no other phase unless this film or a like one fell into it. Every atom was free, with no symmetry. The other functionals' values are single points on that structure and on its crystal's. By our own marks, a film keeps its phase if at most a twentieth of its middle layers' bonds break, as few are new, and as vectors they lie within 0.35 Å of the crystal's on average. A bond that moves by over 1.2 Å counts as broken.", "known_errors": ["r²SCAN+rVV10's bare surface energies, as means over Wulff shapes, against 17 measured on oxides, nearly all by calorimetry on powders: 28% off on average (our mark is 25%), and 7 are too large in size; the changes between them are 79% off (mark 50%), and 37 of 49 go the right way. This missed our marks. The measurements disagree too: monoclinic ZrO2 has 3.45 J/m² by its heat of solution (Radha et al., 2009), and 1.93 by that of adsorbing water (Drazin and Castro, 2015).", "r²SCAN+rVV10's shifts of the outer atoms, against 18 from diffraction on TiO2, Al2O3, MgO and ZnO: 64% off on average (our mark is 40%), and 12 are too large in size; 16 of 18 have the right sign. This missed our marks.", "The crystals' ionisation energies in HSE06, one-shot or self-consistent, against 9 from photoemission on oxides and GaN: 7% off on average (our mark is 10%), and 3 are too large in size; the changes between them are 71% off (mark 50%), and 24 of 27 go the right way. This missed our marks.", "A search with twice the effort, from another seed, found a lower form, by over 0.02 J/m², in 0 of 40 bare films that keep their phase. The largest gain was 0.00 J/m², or 0% of their mean surface energy.", "The records give the forms so found, but a film with no such start may have missed as much.", "In PBEsol, Quantum ESPRESSO's energies for each area differ from VASP's by 1.1% on average, in 82 of our bare films.", "On average over the 27 of our bare Al2O3 films that had both, one-shot HSE06 differs from self-consistent HSE06 by 0.2% in the energy for each area, +0.06 eV (+0.8%) in the ionisation energy and -0.01 eV (-0.2%) in the gap."], "thickness_at_the_crystal's_density_nm": 1.63, "r²SCAN+rVV10_phase": "Of the 28 bonds that its middle has as cut, it has broken 0, and it has made 0 new. As vectors they lie 0.06 Å from the crystal's. The coordination there is 4.9. So it keeps its phase.", "energies": {"about": "The film's energy over that of its crystal, for the area of its two faces, so it's their mean.", "surface_energy_J_per_m2": {"r²SCAN+rVV10": 1.964, "r²SCAN": 1.748, "PBEsol": 1.71, "LDA": 1.905, "one-shot HSE06": 1.605, "HSE06": 1.601, "spread_as_percent_of_the_main_value": 18}, "the_compound's_usual_phase": "α (corundum, R-3c)", "the_film's_energy_over_that_phase's_crystal_meV_per_cation": {"r²SCAN+rVV10": 426.1, "r²SCAN": 365.4, "PBEsol": 398.6, "LDA": 466.5, "one-shot HSE06": 330.4, "HSE06": 329.5}, "its_own_crystal's_part_of_that_meV_per_cation": {"r²SCAN+rVV10": 76.9, "r²SCAN": 54.6, "PBEsol": 94.7, "LDA": 127.8, "one-shot HSE06": 45.1, "HSE06": 44.9}}, "r²SCAN+rVV10_stress": {"about": "The film's stress beyond its crystal's, as the mean of its two faces. It's positive where a face would shrink, and x is along the cell's first axis.", "surface_stress_N_per_m": {"xx": -5.16, "yy": 2.91, "xy": 0.0}}, "levels_eV": {"the_top's_vacuum_over_the_bottom's": {"r²SCAN+rVV10": 0.0, "r²SCAN": 0.0, "PBEsol": 0.0, "LDA": 0.0, "HSE06": 0.0}, "about_the_edges": "Against the vacuum beside each face. The film's own edges are its last filled and first empty levels, wherever in the film they lie. The crystal's edges are those of the bulk, placed by the mean potential at the middle layers' cations, so they leave out surface states and confinement.", "the_film's_own_edges": {"r²SCAN+rVV10": {"top": {"ionisation_energy": 6.85, "electron_affinity": 3.23}, "bottom": {"ionisation_energy": 6.85, "electron_affinity": 3.23}, "gap": 3.62}, "one-shot HSE06": {"top": {"ionisation_energy": 7.7, "electron_affinity": 3.07}, "bottom": {"ionisation_energy": 7.71, "electron_affinity": 3.07}, "gap": 4.63}, "HSE06": {"top": {"ionisation_energy": 7.65, "electron_affinity": 2.99}, "bottom": {"ionisation_energy": 7.65, "electron_affinity": 2.99}, "gap": 4.66}}, "the_crystal's_edges": {"r²SCAN+rVV10": {"top": {"ionisation_energy": 8.47, "electron_affinity": 2.91}, "bottom": {"ionisation_energy": 8.47, "electron_affinity": 2.91}, "gap": 5.56}, "one-shot HSE06": {"top": {"ionisation_energy": 9.32, "electron_affinity": 2.75}, "bottom": {"ionisation_energy": 9.32, "electron_affinity": 2.75}, "gap": 6.57}, "HSE06": {"top": {"ionisation_energy": 9.27, "electron_affinity": 2.65}, "bottom": {"ionisation_energy": 9.27, "electron_affinity": 2.65}, "gap": 6.61}}}, "r²SCAN+rVV10_structure": {"about": "Coordinations are Hoppe's effective ones, with their weighted bond lengths. An anion's charge is Bader's, with its hydrogens'. A face's anions are those down to 1.2 Å under its outer layer of cations.", "space_group_within_0.05_A": "C2/m", "its_cut_leaves_two_like_faces": true, "the_crystal": {"coordination": 4.9, "bond_A": 1.85, "bader_charge_e": 2.5, "anions": ["4 O on 3 cations at 1.81 Å, -1.66 e", "2 O on 4 cations at 1.93 Å, -1.68 e"]}, "layers_of_cations_from_the_top": {"coordination": [3.9, 4.8, 4.9, 4.9, 4.8, 3.9], "bond_A": [1.777, 1.833, 1.851, 1.851, 1.833, 1.777], "bader_charge_e": [2.48, 2.5, 2.5, 2.5, 2.5, 2.48]}, "spacings_between_them_A": [2.835, 2.573, 2.83, 2.573, 2.835], "their_changes_from_the_crystal's_percent": [-0.1, -1.2, -0.3, -1.2, -0.1], "each_face's_anions_and_any_foreign_ones_inside": {"top": ["1 O on 2 cations at 1.71 Å, -1.61 e", "2 O on 3 cations at 1.79 Å, -1.68 e"], "bottom": ["1 O on 2 cations at 1.71 Å, -1.61 e", "2 O on 3 cations at 1.79 Å, -1.68 e"]}, "cell_A": [[2.904, 0.0, 0.0], [1.452, 5.886, 0.0], [0.0, 0.0, 29.3]], "fractional_positions": {"O": "0.9522 0.0953 0.7606; 0.6696 0.6605 0.7436; 0.3289 0.3419 0.6993; 0.0521 0.8954 0.6702; 0.7212 0.5573 0.6341; 0.4155 0.1688 0.6052; 0.0815 0.8367 0.5812; 0.7734 0.4529 0.5474; 0.4565 0.0867 0.5196; 0.1561 0.6877 0.4804; 0.8392 0.3215 0.4526; 0.5311 0.9376 0.4188; 0.1971 0.6055 0.3948; 0.8913 0.2171 0.3659; 0.5604 0.8789 0.3298; 0.2836 0.4324 0.3007; 0.9429 0.1138 0.2564; 0.6602 0.6790 0.2394", "Al": "0.8248 0.3501 0.7334; 0.0796 0.8405 0.7323; 0.2971 0.4056 0.6419; 0.5660 0.8676 0.6303; 0.9309 0.1379 0.5580; 0.1913 0.6171 0.5386; 0.4213 0.1573 0.4614; 0.6817 0.6365 0.4420; 0.0465 0.9067 0.3697; 0.3154 0.3688 0.3581; 0.5329 0.9339 0.2677; 0.7877 0.4243 0.2666"}}, "notes_on_the_results": {"doubts": ["It lies on another cut of the crystal than the one that breaks the fewest bonds, on which it ended higher or left its phase. Like films may lie on either cut, and a difference between them can be mainly due to that."]}, "run_times": ["a crystal's r²SCAN+rVV10 relaxation in VASP, with steps from PET-MAD (10 atoms): 394 s on 16 vCPUs (Intel Xeon).", "a search of the faces with the learned potential PET-MAD, 3 runs (30 atoms): 96 to 349 s each on 16 vCPUs (AMD EPYC, Intel Xeon).", "a film's r²SCAN+rVV10 relaxation in VASP, with steps from PET-MAD, 6 runs (30 atoms): 283 to 620 s each on 16 vCPUs (AMD EPYC, Intel Xeon).", "relaxations with the learned potential PET-MAD, 3 runs (30 atoms): 21 to 42 s each on 8 vCPUs (AMD EPYC, Intel Xeon).", "a film's single points in VASP, in r²SCAN+rVV10, r²SCAN, PBEsol and the LDA, with Bader's charges by critic2 (30 atoms): 188 s on 16 vCPUs (AMD EPYC).", "a film's one-shot HSE06 single point in VASP, after one in r²SCAN+rVV10 (30 atoms): 105 s on 16 vCPUs (AMD EPYC).", "a film's HSE06 single point in VASP, after one in r²SCAN+rVV10 (30 atoms): 466 s on 32 vCPUs (AMD EPYC).", "a crystal's single points in VASP, in r²SCAN+rVV10, r²SCAN, PBEsol and the LDA, with Bader's charges by critic2, 2 runs (10 atoms): 143 to 185 s each on 8 vCPUs (AMD EPYC).", "a crystal's one-shot HSE06 single point in VASP, after one in r²SCAN+rVV10, 3 runs (10 atoms): 70 to 212 s each on 8 vCPUs (AMD EPYC).", "a crystal's HSE06 single point in VASP, after one in r²SCAN+rVV10 (10 atoms): 370 s on 16 vCPUs (AMD EPYC).", "a crystal's single points in VASP, in r²SCAN+rVV10, r²SCAN, PBEsol and the LDA, with Bader's charges by critic2 (10 atoms): 132 s on 16 vCPUs (AMD EPYC).", "a crystal's HSE06 single point in VASP, after one in r²SCAN+rVV10, 2 runs (10 atoms): 512 to 780 s each on 32 vCPUs (AMD EPYC).", "a crystal's r²SCAN+rVV10 relaxation in VASP, with steps from PET-MAD (10 atoms): 409 s on 8 vCPUs (AMD EPYC)."]}